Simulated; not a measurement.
{"formula": "SrCaSe2", "space_group": "P4/mmm", "property": "band gap", "method": {"name": "HSE06, without phonons or spin–orbit coupling, but for the values that name the coupling", "program": "dft", "known_error": "In our tests on 150 semiconductors to which it gave 1 to 4 eV, HSE06 missed the measured gap by 0.3 eV on average, and was up to about 1 eV too narrow in ionic ones."}, "notes": ["The change that spin–orbit coupling makes to the gap is from HSE06 made self-consistent with it.", "In our tests on 16 gaps under 4 eV, HSE06 with the coupling was 0.2 eV narrower than measured on average, and it can be 1 eV narrower in an ionic crystal."], "caution": "The crystal's structure or ground state is in some doubt; see the notes after the results.", "structure": {"cell": {"a": 4.307, "c": 6.087}, "sites": [["Sr", "1a", 0, 0, 0], ["Ca", "1d", 0.5, 0.5, 0.5], ["Se", "1b", 0, 0, 0.5], ["Se", "1c", 0.5, 0.5, 0]], "relaxed_in": "r²SCAN+rVV10", "starting_structure": "a calculated one from the Alexandria database"}, "values": {"band_gap_eV": 3.02, "gap_type": "direct", "valence_top_at": "Γ", "conduction_bottom_at": "Γ", "least_direct_gap_eV": 3.02, "band_gap_with_spin_orbit_eV": 2.87, "least_direct_gap_with_spin_orbit_eV": 2.87}, "ground_state": {"method": "r²SCAN+rVV10", "program": "dft", "energy_above_hull_meV_per_atom": 28, "band_gap_eV": 2.52, "magnetic_order": "none"}, "notes_on_the_results": {"notes": ["The remaining notes are on the crystal's structure and ground state.", "Another structure of this formula, one from Alexandria in space group R-3m, lies 18 meV per atom below the crystal."]}, "run_times": {"this_property": ["HSE06 single point with band energies (4 atoms, 108 k-points, bands at 2 k-points): 9 s on 16 vCPUs (AMD EPYC).", "r²SCAN+SOC single point with band energies (4 atoms, 64 k-points, with a search for the band edges over many further k-points): 8 s on 16 vCPUs (AMD EPYC).", "HSE06+SOC single point (4 atoms, 108 k-points): 37 s on 16 vCPUs (AMD EPYC).", "r²SCAN single point, 2 runs (4 atoms): 4 s (96 k-points) and 6 s (360 k-points) on 4 vCPUs (AMD EPYC).", "r²SCAN single point with band energies, 2 runs (4 atoms, 96 k-points): 6 s (bands at 13 k-points) and 8 s (bands at 78 k-points) on 4 vCPUs (AMD EPYC).", "Together these used 16 vCPU-minutes."]}}